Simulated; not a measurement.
{"formula": "AgCrGeSe3", "space_group": "Cmcm", "property": "electronic permittivity and Born charges", "method": {"name": "HSE06 perturbation theory, with the ions held, on the structure from r²SCAN, in its magnetic order", "program": "dft", "known_error": "In our tests of HSE06 on 15 magnetic insulators, beside four in which it gave no value or didn't finish, the electronic permittivity was typically 6% from the measured one, and no crystal's mean error was much over 10%, except in two compounds of Eu, whose values were 20 and 51% too high."}, "notes": ["The indices and the reflectance, at normal incidence, hold well below the gap and above the vibrations, and the polarisability is by Clausius and Mossotti's relation. A single permittivity is a mean over directions, and the single index and the reflectance follow from the mean electronic permittivity. The principal indices are listed lowest first, and the birefringence is their spread.", "Tensors have x along a and y in the plane of a and b, and a Born tensor is that of the atom at its site's listed position, with a row for each direction of the field. An element's sites are numbered in the structure's order.", "The remaining notes are on the crystal's structure and ground state.", "r²SCAN can choose the wrong magnetic order, or give one to a crystal that really has none."], "caution": "Some of these results are doubtful; see the notes after them.", "structure": {"cell": {"a": 3.688, "b": 14.066, "c": 10.163}, "sites": [["Ag", "4c", 0, 0.3165, 0.25], ["Cr", "4a", 0, 0, 0], ["Ge", "4c", 0, 0.666, 0.25], ["Se", "4c", 0, 0.0408, 0.25], ["Se", "8f", 0, 0.3772, 0.0157]], "relaxed_in": "r²SCAN", "starting_structure": "a calculated one from the Open Quantum Materials Database"}, "values": {"electronic_permittivity": 12.0, "refractive_index": 3.47, "principal_refractive_indices": [3.311, 3.411, 3.666], "birefringence": 0.355, "reflectance_below_the_gap": 0.305, "electronic_polarisability_Å3_per_formula_unit": 24.7, "electronic_permittivity_tensor": [[11.6, 0, 0], [0, 11.0, 0], [0, 0, 13.4]], "born_charges_e": [{"site": "Ag", "mean": 1.2, "tensor": [[0.83, 0, 0], [0, 1.21, 0], [0, 0, 1.56]]}, {"site": "Cr", "mean": 2.22, "tensor": [[2.96, 0, 0], [0, 1.78, 1.49], [0, 0.98, 1.93]]}, {"site": "Ge", "mean": 2.95, "tensor": [[2.14, 0, 0], [0, 1.8, 0], [0, 0, 4.91]]}, {"site": "Se1", "mean": -2.09, "tensor": [[-2.11, 0, 0], [0, -1.54, 0], [0, 0, -2.62]]}, {"site": "Se2", "mean": -2.14, "tensor": [[-1.91, 0, 0], [0, -1.62, -0.01], [0, -0.23, -2.89]]}]}, "ground_state": {"method": "r²SCAN", "program": "dft", "energy_above_hull_meV_per_atom": 75, "magnetic_order": "antiferromagnetic"}, "notes_on_the_results": {"notes": ["Those differ slightly, which adds to the error of any difference between the runs, and can by itself fail a check.", "The field's first k-mesh was too coarse, so HSE06's response is from a finer one.", "Where the gap without exact exchange is narrow or closed, as it is here, HSE06's electronic permittivity can be far off.", "The structure's stability wasn't tested in HSE06. In r²SCAN a vibration at Γ is imaginary, at 22i cm⁻¹.", "The remaining notes are on the crystal's structure and ground state.", "Without a U, the gap in r²SCAN of a compound with moments on an open d shell can be several times too narrow."]}, "run_times": {"this_property": ["HSE06 single point (12 atoms, 48 k-points, spin-polarised): 44 s on 16 vCPUs (AMD EPYC).", "HSE06 DFPT permittivity and Born charges with their ground state (12 atoms, 48 k-points, spin-polarised): 65 min on 32 vCPUs (Intel Xeon).", "PBEsol+U single point (12 atoms, 48 k-points, spin-polarised): 25 s on 4 vCPUs (Intel Xeon).", "PBEsol+U single point (12 atoms, 160 k-points, spin-polarised): 20 s on 16 vCPUs (Intel Xeon).", "PBEsol+U single point with band energies, 6 runs (12 atoms, 160 k-points, spin-polarised): from 15 s (bands at 36 k-points) to 44 s (bands at 141 k-points) on 16 vCPUs (Intel Xeon), summing to 2.4 min.", "HSE06 DFPT permittivity and Born charges with their ground state (12 atoms, 144 k-points, further k-points of its own for the field's response, spin-polarised): 1.9 h on 32 vCPUs (Intel Xeon).", "Together these used 97 vCPU-hours."]}}